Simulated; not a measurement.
{"formula": "LuScO2", "space_group": "R-3m", "property": "Bader charges", "method": {"name": "r²SCAN, with Bader's analysis of the density", "program": "our DFT code", "known_error": "In our tests on over 100 crystals, our DFT code's and VASP's mean charges of an element differed by 0.01 e in the median, and by about 0.3 e at most, in perchlorates, where our DFT code's match a calculation with all the electrons."}, "notes": ["A Bader charge is not an oxidation state: in a salt it's usually smaller, and in an alloy it also counts how the atoms share the space.", "Our own script averages the atoms' charges, and gives any maximum of the density on a bond between two like atoms of a non-metal or metalloid to those atoms.", "Electrons between the atoms, as in an electride, count as an atom's unless the density has a maximum there."], "caution": "The crystal's structure or ground state is in some doubt; see the notes after the results.", "structure": {"cell": {"a": 3.466, "c": 18.294}, "sites": [["Lu", "3a", 0, 0, 0], ["Sc", "3b", 0, 0, 0.5], ["O", "6c", 0, 0, 0.3894]], "relaxed_in": "r²SCAN", "starting_structure": "a calculated one from the Alexandria database"}, "values": {"mean_charges_e": {"Lu": 2.16, "Sc": 0.81, "O": -1.49}, "mean_basin_volumes_Å3": {"Lu": 12.2, "Sc": 21.9, "O": 14.7}}, "ground_state": {"method": "r²SCAN", "program": "our DFT code", "energy_above_hull_meV_per_atom": 79, "magnetic_order": "none"}, "notes_on_the_results": {"notes": ["The remaining notes are on the crystal's structure and ground state.", "The ground state's bands, in r²SCAN, touch or overlap only slightly, and that functional can close a real gap."]}, "run_times": {"this_property": ["Our DFT code, r²SCAN single point with Bader charges (4 atoms, 4,000 k-points): 22 s on 4 vCPUs (AMD EPYC)."]}}